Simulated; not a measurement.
{"formula": "AuTaTe5", "space_group": "Cmcm", "property": "surface energy and work function", "of": {"face": "(0 2 1)", "terminations": ["Te, with Au at 0.38 Å and Te at 1.21 Å beneath it as cut", "Te, with Te at 1.21 Å beneath it as cut"]}, "method": {"name": "r²SCAN+rVV10 on a slab", "program": "dft", "known_error": "In our r²SCAN tests, work functions were 0.2 eV too low on average and up to 0.7 (37 faces of 16 crystals), and five elements' mean surface energies within 21% of measurement; compounds' are untested."}, "notes": ["The surface stress is rough: in our test on one face of a metal, it went from 0.8 to 1.9 N/m with the mesh and the thickness.", "Layers, chains or molecules can stay where the learned potential left them, with forces under the limit, so the outer atoms' moves are unsure.", "The cut isn't flat, but goes round some atoms.", "The cut breaks 4.6 Au–Te (2.76 to 2.85 Å) bonds per nm², for the two new faces together.", "The slab's two sides differ, so its energy and stress are their means, and any pair of numbers is in the order of the terminations.", "The slab is bare and stoichiometric. A learned potential (PET-OMat) chose its cut and starting positions, from which r²SCAN+rVV10 relaxed it, with its middle held. A reconstruction may have been missed, and no other thickness was tried.", "The values leave out spin–orbit coupling."], "values": {"mean_surface_energy_J_per_m2": 0.39, "work_function_eV": [4.49, 4.59], "mean_tensile_surface_stress_averaged_over_directions_N_per_m": 0.2, "outer_atoms_move_out_from_slab_middle_A": [{"Te": 0.04}, {"Te": -0.05}]}, "structure": {"cell": {"a": 3.803, "b": 13.762, "c": 15.798}, "sites": [["Au", "4a", 0, 0, 0], ["Ta", "4c", 0, 0.5025, 0.25], ["Te", "4c", 0, 0.1578, 0.25], ["Te", "8f", 0, 0.1071, 0.6544], ["Te", "8f", 0, 0.395, 0.5875]], "relaxed_in": "r²SCAN+rVV10", "starting_structure": "a guess, made by putting other elements into another crystal's structure, and relaxing or resizing it with learned potentials", "slab": {"atoms": 56, "thickness_A": 12.6, "surface_cell": {"a": 7.61, "b": 17.34, "gamma": 83.7}}}, "ground_state": {"method": "r²SCAN+rVV10", "program": "dft", "energy_above_hull_meV_per_atom": 0, "magnetic_order": "none"}, "notes_on_the_results": {"notes": ["Relaxing forms new Au–Au bonds of 2.75 Å, and doubles the face's cell.", "Another cut of this face gives 0.33 J/m², as the mean of its two sides."]}, "run_times": {"this_property": ["The learned potential PET-OMat, first guess at the structure, which DFT may not use (14 atoms): 11 s on 4 vCPUs (AMD EPYC).", "The learned potential PET-OMat, screening and relaxations of candidate slabs, 3 runs (at most 112 atoms): from 2.2 min (1 face) to 8.3 min (15 faces) on 16 vCPUs (AMD EPYC), summing to 14 min.", "r²SCAN+rVV10 relaxation in a fixed cell, 5 runs (cell with vacuum): from 27 s (28 atoms, 30 k-points, 4 steps) to 10 min (56 atoms, 20 k-points, 12 steps) on 16 vCPUs, summing to 30 min.", "r²SCAN+rVV10 single point, 9 runs: from 34 s (28 atoms, 60 k-points, cell with vacuum) to 5.3 min (56 atoms, 30 k-points, cell with vacuum) on 16 vCPUs, summing to 21 min.", "Together these used 17 vCPU-hours.", "These runs were for 5 cuts of its faces together."]}}